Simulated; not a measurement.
{"formula": "K2MgNp3O12", "space_group": "P-1", "property": "relaxed structure and formation energy", "method": {"name": "r²SCAN+U (U = 1 eV on Np)", "program": "dft", "known_error": "On 18 oxides and halides of Np and Pu in our tests, each left out of the fit of its elements' energies, it missed measured formation enthalpies by 0.04 eV per atom on average, but, partly against estimated enthalpies, it put some halides 0.05 to 0.27 too low."}, "notes": ["A learned potential took the relaxation's first steps, and DFT finished it. No distortion of lower symmetry was looked for, except any that an order of spins or orbitals brings, so the crystal may be unstable against one.", "The values with spin–orbit coupling rest on a further run, with no atom moved and the spins started along c. All the others leave it out.", "The hull is built from a list of measured and predicted phases of these elements, in the same method. Most of those were relaxed by a learned potential and then loosely by DFT, which in a few left the potential's cell as it was.", "The energies of the metals with a U, and of O₂, F₂ and Cl₂, each have a shift that is fitted to measured formation enthalpies.", "A label such as Np1 counts that element's sites, in the structure's order.", "The formation energy is relative to bcc K, hcp Mg, Np's fitted energy and O₂'s fitted energy.", "Our list of phases has no other structure of this formula, so none was compared.", "The moments on neptunium are the spins alone, without the orbital moment, which opposes the spin and is usually as large or larger. The real moments on neptunium, and their order, may be quite different, or they may vanish.", "Neptunium has no stable isotope, so this crystal is radioactive.", "The formation energy isn't corrected for spin–orbit coupling.", "In our tests on NpO₂ and PuO₂, the gap in r²SCAN+U was 0.9 to 1.4 eV too narrow (against the measured gaps in McCleskey et al., J. Appl. Phys. 113, 013515, 2013).", "With spin–orbit coupling a gap in r²SCAN+U is usually too narrow, so it needn't be nearer the real one than the gap without.", "r²SCAN+U can choose the wrong magnetic order, or give one to a crystal that really has none.", "With a U, an order of the f orbitals can distort a crystal far more than it really does."], "caution": "Some of these results are doubtful; see the notes after them.", "structure": {"cell": {"a": 7.348, "b": 7.424, "c": 7.471, "alpha": 64.45, "beta": 64.71, "gamma": 64.73}, "sites": [["K", "2i", 0.4883, 0.6722, 0.698], ["Mg", "1a", 0, 0, 0], ["Np", "1b", 0, 0, 0.5], ["Np", "1c", 0, 0.5, 0], ["Np", "1d", 0.5, 0, 0], ["O", "2i", 0.0556, 0.0583, 0.6852], ["O", "2i", 0.0705, 0.6832, 0.0499], ["O", "2i", 0.0719, 0.6639, 0.7005], ["O", "2i", 0.3019, 0.9357, 0.3467], ["O", "2i", 0.3137, 0.9486, 0.9308], ["O", "2i", 0.3345, 0.3135, 0.9439]], "relaxed_in": "r²SCAN+U (U = 1 eV on Np)", "before_relaxation": {"source": "a calculated one from the Alexandria database", "space_group": "R-3m", "cell": {"a": 7.897, "c": 17.7}, "sites": [["K", "6c", 0, 0, 0.3737], ["Mg", "3a", 0, 0, 0], ["Np", "9d", 0.5, 0, 0.5], ["O", "18h", 0.1275, 0.8725, 0.9354], ["O", "18h", 0.1296, 0.8704, 0.1921]]}}, "values": {"formation_energy_eV_per_atom": -2.623, "energy_above_hull_meV_per_atom": 89, "band_gap_eV": 1.47, "gap_is_direct": true, "least_direct_gap_eV": 1.47, "density_g_per_cm3": 5.26, "volume_Å3_per_atom": 17.63, "magnetic_order": "ferromagnetic", "kind_of_order_is_decided_in_this_method": false, "net_moment_μB_per_formula_unit": 1.0, "band_gap_with_spin_orbit_eV": 1.03, "dimensions_of_bonding": 3, "is_polar": false, "nearest_neighbours_Å": {"Np–O": 1.85, "Mg–O": 2.03, "K–O": 2.79}, "neighbours": {"K": "7 O at 2.79 to 3.49 Å [1 more O at 3.68 Å]", "Mg": "6 O (2 at 2.03 and 4 at 2.08 Å) [MgO₆ octahedron, angles 87 to 93°]", "Np1": "6 O (2 at 1.85, 2 at 1.96 and 2 at 2.25 Å) [NpO₆ octahedron, uneven bonds, angles 87 to 93°]", "Np2": "6 O (2 at 1.86, 2 at 1.99 and 2 at 2.20 Å) [NpO₆ octahedron, uneven bonds]", "Np3": "6 O (2 at 1.87, 2 at 2.06 and 2 at 2.32 Å) [NpO₆ octahedron, uneven bonds]", "O1 and O2": "1 Np at 1.85 to 1.86 Å, 1 Mg at 2.08 Å and 1 K at 3.07 to 3.25 Å", "O3 and O4": "2 Np (1 at 1.96 to 1.99 and 1 at 2.25 to 2.32 Å) (136 to 139° apart) and 1 K at 2.99 to 3.08 Å", "O5": "1 Np at 1.87 Å, 1 Mg at 2.03 Å and 1 K at 2.79 Å", "O6": "2 Np at 2.06 and 2.20 Å (136° apart) and 2 K at 2.88 and 3.49 Å"}, "shortest_distances_of_other_pairs_Å": {"Mg–Np": 3.67, "K–Np": 3.76, "K–Mg": 3.78, "Np–Np": 3.95}, "lowest_mixture_of_other_formulas": [{"formula": "K2Np2O7", "space_group": "Imma", "share_of_atoms": 0.611, "formation_energy_eV_per_atom": -2.816, "structure_is_from": "Alexandria"}, {"formula": "MgNpO4", "space_group": "Cmmm", "share_of_atoms": 0.333, "formation_energy_eV_per_atom": -2.975, "structure_is_by_analogy": true}, {"formula": "O2", "share_of_atoms": 0.056}], "energy_above_that_mixture_meV_per_atom": 89}, "notes_on_the_results": {"notes": ["The crystal's relaxation moved far from the starting structure.", "The crystal's relaxation began in space group R-3m with 18 atoms in the primitive cell, and didn't keep that symmetry.", "Through its 6 O, Mg shares corners with 6 Np. Through its 6 O, each Np shares corners with 2 Mg and 4 Np (Np–O–Np 136 to 139°). That count leaves out K.", "The magnetic order is undecided, since the lowest states are too close to rank with confidence. The spins lie 7.3 Å or more apart and hardly couple, so they would be paramagnetic at all but the lowest temperatures.", "Occupations of the f shells' natural orbitals, out of 1 for each spin, with U = 1 eV on Np: Np3, majority 1.00, 0.52, 0.35, 0.21, 0.16, 0.15, 0.09 and minority 0.45, 0.26, 0.18, 0.14, 0.13, 0.09, 0.00; Np1, 0.54, 0.43, 0.25, 0.22, 0.21, 0.18, 0.00 in both spins; Np2, 0.53, 0.39, 0.26, 0.23, 0.22, 0.18, 0.00 in both spins. These 5f orbitals are found without spin–orbit coupling, which would mix them, so the real states are combinations of them.", "The electrons with a U may settle in several states, and this is the lowest that a search found in this cell. The orbitals with a U have less symmetry than the starting structure, and the atoms were free to follow.", "The band gap is direct, at Γ. Both edges of the gap belong to the minority spin."]}, "run_times": {"relaxation_and_ground_state": ["The learned potential PET-OMat, first guess at the structure, which DFT may not use (18 atoms): 9 s on 4 vCPUs (Intel Xeon).", "r²SCAN+U single point, 8 runs (18 atoms, 3×3×3 k-mesh): from 53 s (light settings) to 2.3 min (spin-polarised) on 4 vCPUs (Intel Xeon), summing to 12 min.", "r²SCAN+U single point, 19 runs (spin-polarised): from 22 s (18 atoms, 3×3×3 k-mesh, light settings) to 78 s (36 atoms, 18 k-points, light settings) on 16 vCPUs (Intel Xeon), summing to 13 min.", "r²SCAN+U search for the lowest filling of the orbitals, 3 runs (18 atoms, spin-polarised, light settings): from 36 s (12 k-points) to 6.6 min (2×2×2 k-mesh) on 4 vCPUs (Intel Xeon), summing to 13 min.", "r²SCAN+U relaxation, 6 runs (spin-polarised): from 2.1 min (18 atoms, 5×5×5 k-mesh, 2 steps) to 10 min (18 atoms, 60 k-points, 21 steps) on 16 vCPUs (Intel Xeon), summing to 31 min.", "r²SCAN+U single point with band energies, 3 runs (18 atoms, spin-polarised): from 47 s (3×3×3 k-mesh, bands at 15 k-points) to 2.3 min (144 k-points, bands at 155 k-points) on 16 vCPUs (Intel Xeon), summing to 5.1 min.", "r²SCAN+U+SOC single point with band energies, 2 runs (18 atoms, 3×3×3 k-mesh): 2.6 min (bands at 15 k-points) and 20 min (with a search for the band edges over many further k-points) on 16 vCPUs (Intel Xeon).", "Together these used 21 vCPU-hours."]}}